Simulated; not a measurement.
{"film": "amorphous In–Ga–Zn oxide (In:Ga:Zn = 5:1:3)", "defect": "an oxygen vacancy", "method": "Plane-wave PAW DFT in VASP 6.6.1, with the potentials In_d, Ga_d_GW, Zn, O and H, at 450 eV, in a periodic amorphous cell of about 72 metal atoms, made self-consistent at the one k-point (¼, ¼, ¼). Each run begins with a rough one in PBEsol, which in a charged cell gives a BRMIX warning, as it starts from neutral atoms. Every run is a single point at a structure that r²SCAN relaxed in our DFT code, in a cell that a learned potential had quenched. A defect's structure is a minimum from a search about one site. It needn't be the lowest there, nor its charge the stable one. The cell has one defect for about 100 O, and a uniform background cancels any charge. Its O are matched to the perfect film's by the least movement, which also names any vacant site, and a distance from the defect is from the nearest of that site and its H. r²SCAN and LAK are meta-GGAs, and HSE06 is a screened hybrid. A shift is a core electron's binding energy, as XPS sees it, less its element's mean in the perfect cell. An initial-state shift has no hole, and is that of the depth of r²SCAN's 1s level, for the metals too. A shift with the hole comes from the cost in total energy of taking an electron from one atom's O 1s, In 3d, Ga 2p or Zn 2p shell and out of the cell, while the valence electrons relax, without spin, and the atoms and the other core electrons are held. That cost less the 1s level's depth is set against its mean over eight O, or two atoms of that metal, drawn at random from the perfect cell, and the difference is added to the initial-state shift. A defect's cell is aligned with the perfect one on the levels of the half of the atoms that lie furthest from the defect. The atoms described are any hydroxyl's O, the nearest metal to any H on metal and, where electrons are trapped, the nearby metal or pair of metals whose spheres gain most s electrons in r²SCAN. Beside an H, those must also match the metals that hold the electrons in our DFT code. If that leaves no O or no metal, the most changed one is added, which is that within 4 Å whose 1s level the defect moves most, up or down. In, Ga and Zn count as bonded to O within 2.65, 2.35 and 2.5 Å, and to H within 2.45, 2.2 and 2.25, and H to O within 1.3.", "film's_making": "The film is modelled by 6 cubic, periodic and stoichiometric cells of 168 atoms, with no surface and no hydrogen of their own. A learned potential cooled each from a melt, at 10 K/ps from 1,900 to 700 K, at no pressure. 2 more of this film's cells were dropped for beginning to crystallise. r²SCAN relaxed the cells to zero pressure, though a cube keeps a shear stress of about 1 GPa, and aged them: it put a vacancy (neutral, and +2) or a proton at each O, or a hydride beside each metal atom, relaxed, undid that and relaxed again, and kept any form that was over 0.04 eV lower with no O–O or metal–metal bond. A wider search can still find lower ones. A sputtered or ALD film isn't made so, and its structure may differ.", "known_errors": "An initial-state shift can have the wrong sign beside a defect: in our first 450 or so defects, r²SCAN's hole added 0.4 to 1.0 eV at a hydroxyl, and took 0.3 to 1.0 eV from a metal with trapped electrons, 0.2 ± 0.1 from a hydride's metal and 0.1 ± 0.2 from an O beside a vacancy. Beside a charged defect that was alone, with no free carriers, the shifts would be roughly 0.2 eV higher for each positive charge and lower for each negative one, which can be 100% of them, and that isn't added. The few drawn atoms leave the zero of the shifts with a hole unsure by about 0.04 eV, or 8% of a shift of 0.5 eV. In five defects' cells, a cutoff of 600 eV or four k-points moved r²SCAN's shifts by at most 0.01 eV, or 2% of their mean size. Between gases, such shifts were within about 5% of those of PySCF with all electrons, though each metal had only two or three gases. No larger cell was tried, and no second code has repeated a film.", "lab_check": "Against hydroxyls' measured O 1s shifts in eight crystalline hydroxides and oxyhydroxides, r²SCAN's were 14% (0.16 eV) off on average, mostly too small, which passes our bar of 25%. LAK's and HSE06's were 12% off. In amorphous InGaZnO₄, ZnGa₂O₄ and ZnAl₂O₄, seven separations of O 1s from a metal's line, less the same in that metal's own oxide, were 92% (0.23 eV) off in r²SCAN, which misses that bar, though the sources themselves scatter by 0.1 to 0.3 eV. The shifts of metal–metal bonds in GaSe and InSe had the right sign and were 33% too small, but are too few for a test. No shift at a vacancy or a hydride was checked.", "series": "XPS shifts: oxygen vacancies in amorphous In–Ga–Zn oxide (In:Ga:Zn = 5:1:3)", "cell": {"name": "cell 5, site 82", "atoms_with_no_defect": "In40 Ga8 Zn24 O96", "side_Å": 12.97, "film's_density_g/cm³": 6.31}, "charge": "0", "metals_about_the_vacant_site_in_the_perfect_film": "In4", "atoms_within_4_Å_of_the_defect_or_described_below,_by_their_numbers_in_this_cell,_xyz_in_Å": "the vacant site: 0.00 0.00 0.00; In 32: -0.01 -0.50 1.78; In 24: 1.29 1.27 -0.46; In 27: 0.09 -1.64 -0.94; O 152: -0.56 2.63 -0.71; O 100: 0.05 -2.59 1.03; O 117: -0.51 1.79 2.29; O 145: 1.06 0.66 -2.71; O 165: 2.29 -0.42 1.95; O 114: -2.01 -2.22 -0.69; O 146: -2.08 -1.32 2.02; O 125: -3.08 0.66 -1.20; O 102: 2.17 -2.02 -1.63; O 155: 3.33 0.59 -0.37; O 118: 1.88 2.86 1.01; In 3: -1.79 2.14 -2.33; O 73: -0.17 -2.20 -2.97; In 6: -1.66 3.15 1.06; Ga 41: -3.42 -1.11 -1.04; O 93: 0.26 -0.59 3.85; Zn 59: 2.65 -0.56 -2.90; Zn 50: -0.15 -0.44 -3.95", "about_this_form": ["In r²SCAN this form's highest filled level lies 0.3 to 0.7 eV under the conduction edge. "], "atoms": [{"line": "O 1s of atom 125", "is": "the most changed O within 4 Å", "neighbours_(and_how_many_O_each_metal_has)": "Ga at 1.81 Å (4 O), In at 2.10 Å (6 O), In at 2.27 Å (5 O)", "from_the_defect_Å": 3.37, "in_the_perfect_film": "Ga at 1.85 Å (4 O), In at 2.15 Å (6 O), In at 2.20 Å (5 O)", "moved_from_there_Å": 0.31, "initial-state_shift_in_r²SCAN_eV": -0.49, "of_which_the_change_from_the_perfect_film_eV": -0.66, "shift_with_the_hole_eV": {"r²SCAN": -0.41, "LAK": -0.39, "HSE06": -0.42}}, {"line": "In 3d of atom 27", "is": "a metal with a share of the trapped electrons", "neighbours": "O at 2.11, 2.19, 2.20 and 2.22 Å; nearest metal In at 2.96 Å", "from_the_defect_Å": 1.9, "in_the_perfect_film": "O at 2.09, 2.11, 2.16, 2.16, 2.23 and 2.42 Å; nearest metal In at 3.07 Å", "moved_from_there_Å": 0.3, "s_electrons_gained_in_r²SCAN": 0.07, "initial-state_shift_in_r²SCAN_eV": 0.43, "of_which_the_change_from_the_perfect_film_eV": 0.66, "shift_with_the_hole_eV": {"r²SCAN": -0.12, "LAK": -0.16, "HSE06": -0.13}}, {"line": "In 3d of atom 24", "is": "a metal with a share of the trapped electrons", "neighbours": "O at 2.16, 2.24, 2.28, 2.31 and 2.34 Å; nearest metal In at 3.15 Å", "from_the_defect_Å": 1.87, "in_the_perfect_film": "O at 2.11, 2.13, 2.17, 2.20, 2.23 and 2.34 Å; nearest metal In at 3.12 Å", "moved_from_there_Å": 0.3, "s_electrons_gained_in_r²SCAN": 0.06, "initial-state_shift_in_r²SCAN_eV": 0.44, "of_which_the_change_from_the_perfect_film_eV": 0.51, "shift_with_the_hole_eV": {"r²SCAN": -0.13, "LAK": -0.14, "HSE06": -0.15}}], "other_atoms_within_4_Å": {"columns": "the atom (and its neighbours), its distance from the defect in Å, its initial-state shift in r²SCAN, and the change in that from the perfect film, in eV", "rows": ["In 32 (5 O, was 6 O) 1.85 0.24 0.69", "O 152 (In4) 2.78 0.41 0.18", "O 100 (In4) 2.78 0.04 0.13", "O 117 (In4) 2.95 0.24 0.04", "O 145 (In2Zn2) 2.99 -0.04 0.03", "O 165 (InGaZn) 3.04 -0.59 -0.10", "O 114 (In2Ga) 3.07 -0.29 0.15", "O 146 (In3) 3.19 -0.35 0.05", "O 102 (In2Zn2) 3.38 -0.03 0.10", "O 155 (In2Ga) 3.40 -0.11 -0.22", "O 118 (In4) 3.57 -0.33 0.15", "In 3 (5 O, was 4 O) 3.64 -0.22 -0.31", "O 73 (In3Zn) 3.69 0.00 -0.01", "In 6 (5 O) 3.72 0.34 0.01", "Ga 41 (4 O) 3.74 -0.05 -0.16", "O 93 (In2Zn) 3.90 -0.64 0.04", "Zn 59 (4 O) 3.96 0.11 -0.04", "Zn 50 (4 O) 3.97 -0.44 0.05"]}, "initial-state_shifts_in_r²SCAN_of_the_cell's_95_O": {"mean_change_from_the_perfect_film_of_the_13_within_4_Å_eV": -0.01, "greatest_eV": {"here": 0.79, "at_the_same_sites_in_the_perfect_film": 0.98}, "number_over_+0.8_eV": {"here": 0, "at_the_same_sites_in_the_perfect_film": 2}}, "mean_seconds_for_one_hole_on_16_vCPUs,_with_the_last_two_starting_from_r²SCAN's_orbitals": {"the start in PBEsol": 270, "r²SCAN": 415, "LAK": 472, "HSE06": 2665}, "run_times": ["r²SCAN ground state, with core levels and field gradients, in VASP, 2 runs (167 to 168 atoms): 703 to 848 s each on 16 vCPUs (AMD EPYC, Intel Xeon).", "single points with a core hole in r²SCAN, then LAK, then HSE06, in VASP, 3 runs (167 atoms): 3,586 to 4,153 s each on 16 vCPUs (AMD EPYC).", "LAK ground state, with core levels and field gradients, in VASP (167 atoms): 554 s on 16 vCPUs (Intel Xeon).", "HSE06 ground state, with core levels and field gradients, in VASP (167 atoms): 2,384 s on 16 vCPUs (AMD EPYC)."]}